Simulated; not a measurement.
{"formula": "Tl2OsCl6", "space_group": "C2/m", "property": "effective masses", "method": {"name": "r²SCAN+rVV10 without spin–orbit coupling or phonons, as the bare bands' conductivity masses, averaged over each edge's carriers at 300 K", "program": "The DFT code and BoltzTraP2 26.3.1"}, "notes": ["A carrier's mass is the harmonic mean over directions.", "The distance to the next band is the least at one k-point, among the states within 0.1 eV of the edge.", "Spin–orbit coupling on its heavy atoms can change the masses markedly.", "The moments are held in their order, which a real crystal may have lost at 300 K. Another order, even of nearly the same energy, can halve or double a heavy mass.", "Values are capped at 50 mₑ. A heavier mass is only rough, and the interpolation's noise can make it far too light.", "The remaining notes are on the crystal's structure and ground state.", "Without a U, the gap in r²SCAN+rVV10 of a compound with moments on an open d shell can be several times too narrow.", "The magnetic orders were compared without spin–orbit coupling, which is strong on Os, and can change which is lowest.", "r²SCAN+rVV10 can choose the wrong magnetic order, or give one to a crystal that really has none."], "caution": "Some of these results are doubtful; see the notes after them.", "values": {"electron_mass_mₑ": 3.8, "electron_masses_by_direction_mₑ": {"along b": 2.2, "along c": 3.0, "along a": "over 50"}, "electron_density_of_states_mass_mₑ": 4.1, "effective_density_of_conduction_states_at_300_K_per_cm3": 2.1e+20, "distance_to_the_next_conduction_band_of_its_spin_eV": 0.04, "hole_mass_mₑ": 4.3, "hole_masses_by_direction_mₑ": {"along b": 2.1, "along c": 4.8, "along a": 48}, "hole_density_of_states_mass_mₑ": 6.0, "effective_density_of_valence_states_at_300_K_per_cm3": 3.7e+20, "distance_to_the_next_valence_band_of_its_spin_eV": 0.36}, "structure": {"cell": {"a": 11.605, "b": 6.913, "c": 5.677, "beta": 89.46}, "sites": [["Tl", "4i", 0.3417, 0, 0.7748], ["Os", "2a", 0, 0, 0], ["Cl", "4i", 0.1594, 0, 0.2375], ["Cl", "8j", 0.0863, 0.2447, 0.7706]], "relaxed_in": "r²SCAN+rVV10", "starting_structure": "a calculated one from the Open Quantum Materials Database"}, "ground_state": {"method": "r²SCAN+rVV10", "program": "dft", "energy_above_hull_meV_per_atom": 27, "magnetic_order": "antiferromagnetic"}, "notes_on_the_results": {"notes": ["Electrons: 2.24 mₑ along b, 2.95 along c and over 75 along a, with a harmonic mean of 3.75. Their density-of-states mass, with all bands and valleys, is 4.14 mₑ. At the edge's own wavevector, the next band of its spin lies 0.25 eV higher. Among the states within 0.1 eV of the edge, that vertical distance falls to about 0.04 eV.", "The gap of these bands, 0.25 eV, is well under HSE06's, 1.37, so their edges may be other states than the real ones, or have other shapes.", "The magnetic cell is twice as large as the crystal's primitive cell. That folds the bands, so the next band can be the same one, brought from another wavevector.", "The remaining notes are on the crystal's structure and ground state.", "The crystal's strongest bonds, judged by their lengths, formed layers before its relaxation, and now form a three-dimensional network.", "The crystal lies 27 meV per atom above another structure of this formula, one built by analogy with a form of Tl₂ZrCl₆, in space group I4/mmm.", "The starting and relaxed structures are both distorted forms of one more symmetric crystal, but about different axes of it. The given structure, and any values by direction, are those of one domain of that distortion. A mixture of domains, or warmth, could average the distortion out."], "on_the_method": {"known_error": "We have no test on magnets or on bands as narrow as its electrons' and holes', whose masses depend strongly on the functional, and whose real carriers often hop as small polarons."}}, "run_times": {"this_property": ["r²SCAN+rVV10 single point with band energies, 6 runs (18 atoms, 80 k-points, spin-polarised): from 36 s (bands at 1 k-point) to 1.9 min (bands at 320 k-points) on 16 vCPUs (Intel Xeon), summing to 7.8 min.", "BoltzTraP2, band interpolation and Boltzmann transport (18 atoms, 8 bands, 570 irreducible k-points): 5 s on 4 vCPUs (AMD EPYC).", "Together these used 2.1 vCPU-hours."]}}